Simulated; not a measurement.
{"formula": "C14H28N4O18S2V2", "space_group": "P-1", "property": "band gap and magnetic moments under pressure", "method": {"name": "r²SCAN+rVV10, from cells of slightly less and more volume with the shape and atoms relaxed, at 0 K", "program": "dft", "known_error": "In our tests of r²SCAN on nine mostly stiff crystals without moments, the gap's dE/d ln V was on average 1.0 eV from the measured one and its dE/dP 7 meV per GPa, though a soft crystal's error per GPa can be many times that, and those tests say nothing of a magnet's slopes."}, "notes": ["Its molecules, chains or layers are only weakly bound to one another, so the modulus, and any slope per GPa, is rough.", "The remaining notes are on the crystal's structure and ground state.", "Without a U, the gap in r²SCAN+rVV10 of a compound with moments on an open d shell can be several times too narrow.", "r²SCAN+rVV10 can choose the wrong magnetic order, or give one to a crystal that really has none."], "caution": "Some of these results are doubtful; see the notes after them.", "structure": {"cell": {"a": 6.119, "b": 8.553, "c": 12.003, "alpha": 76.92, "beta": 75.5, "gamma": 82.09}, "sites": [["N", "2i", 0.0301, 0.116, 0.0658], ["N", "2i", 0.0684, 0.45, 0.2986], ["H", "2i", 0.0655, 0.4906, 0.3732], ["H", "2i", 0.0971, 0.546, 0.7102], ["H", "2i", 0.0786, 0.9063, 0.7516], ["H", "2i", 0.0646, 0.8728, 0.1481], ["H", "2i", 0.0944, 0.2045, 0.3781], ["H", "2i", 0.1245, 0.7107, 0.8358], ["H", "2i", 0.1161, 0.2017, -0.0044], ["H", "2i", 0.1599, 0.5274, 0.2284], ["H", "2i", 0.2923, 0.3199, 0.1149], ["H", "2i", 0.2816, 0.7753, 0.9699], ["H", "2i", 0.2867, 0.9767, 0.8846], ["H", "2i", 0.3229, 0.9607, 0.0912], ["H", "2i", 0.3393, 0.1219, 0.1945], ["H", "2i", 0.3547, 0.2955, 0.318], ["V", "2i", 0.3625, 0.8089, 0.3873], ["C", "2i", 0.0031, 0.8161, 0.8257], ["C", "2i", 0.159, 0.9542, 0.0732], ["C", "2i", 0.1893, 0.2854, 0.3035], ["C", "2i", 0.1926, 0.8953, 0.9599], ["C", "2i", 0.2181, 0.228, 0.1894], ["C", "2i", 0.3849, 0.4757, 0.5005], ["C", "2i", 0.4263, 0.9599, 0.558], ["O", "2i", 0.1298, 0.8888, 0.3556], ["O", "2i", 0.1858, 0.3624, 0.9054], ["O", "2i", 0.2515, 0.5871, 0.4569], ["O", "2i", 0.3053, 0.856, 0.5535], ["O", "2i", 0.3423, 0.3344, 0.5441], ["O", "2i", 0.3796, 0.5252, 0.7265], ["O", "2i", 0.4107, 0.6098, 0.1259], ["O", "2i", 0.4408, 0.0046, 0.6486], ["O", "2i", 0.455, 0.2322, 0.7651], ["S", "2i", 0.4038, 0.3823, 0.8191]], "relaxed_in": "r²SCAN+rVV10", "starting_structure": "a measured one from the Crystallography Open Database"}, "values": {"gap_slope_with_pressure_meV_per_GPa": -20.4, "gap_slope_with_log_volume_eV": 0.46, "least_direct_gap_slope_with_log_volume_eV": 0.45, "log_moment_slope_with_log_volume": null, "hydrostatic_bulk_modulus_GPa": 22.7}, "ground_state": {"method": "r²SCAN+rVV10", "program": "dft", "energy_above_hull_meV_per_atom": 130, "band_gap_eV": 1.97, "magnetic_order": "antiferromagnetic"}, "notes_on_the_results": {"notes": ["With 2% less and more volume (steps of 0.02 in ln V), and the shape and atoms relaxed, in the same magnetic order, the pressure changes by +0.49 and −0.42 GPa, which is a bulk modulus of 22.7 GPa. Each 1% of volume changes a by 0.42%, b by 0.16% and c by 0.31%, and the angles too.", "The r²SCAN+rVV10 gap changes by −10 meV when squeezed and by +8 meV when stretched, so dE/d ln V is 0.46 eV and dE/dP is −20.4 meV per GPa.", "The gap stays direct, so the least direct gap has nearly the same slope.", "The moments are too weak for a slope, at 0.040 μB per atom. From the squeezed cell to the stretched one, the integral of the spin density's size is 0.040, 0.040 and 0.040 μB per atom.", "A slope of under 1 eV in the volume is within the method's error, so even its sign is unsure."]}, "run_times": {"this_property": ["r²SCAN+rVV10 relaxation in a fixed cell, 11 runs (68 atoms, 72 k-points, spin-polarised): from 3.4 min (4 steps) to 8.6 min (9 steps) on 16 vCPUs (AMD EPYC), summing to 65 min.", "r²SCAN+rVV10 single point with band energies, 3 runs (68 atoms, 72 k-points, spin-polarised): from 2.1 min (bands at 42 k-points) to 2.2 min (bands at 38 k-points) on 16 vCPUs (AMD EPYC), summing to 6.4 min.", "Together these used 19 vCPU-hours."]}}